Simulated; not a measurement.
{"formula": "LaInGeS4", "space_group": "P2_1", "property": "point defect", "of": {"defect": "La vacancy"}, "method": {"name": "r²SCAN+rVV10 supercell at one k-point, searched from several starting structures in PBEsol, corrected for its size, and set against HSE06's band edges", "program": "VASP 6.6.1, with our DFT code for the band edges and the permittivity, and pydefect 0.10.1 for the correction"}, "notes": ["Charges from +1 to −3 were calculated, in a supercell of 56 atoms whose images lie 11.3 Å apart. There, at one mean-value k-point, away from Γ, VASP relaxed 43 defect structures with PBEsol, and then, with r²SCAN+rVV10, the best at each charge that the defect held. A relaxation stops, often at its first step in the second functional, once it is predicted to gain under 4 meV more in the first or 8 meV in the second, and that gain is counted. One that runs out of steps may have up to 50 meV left. The size correction (after Kumagai and Oba) uses a static permittivity of 15.1 to 19.4 by axis.", "Only the nearest neighbours are listed, so longer bonds may be left out.", "The remaining notes are on the crystal's structure and ground state.", "The gap in r²SCAN+rVV10 is typically 20 to 30% too narrow, by our tests."], "caution": "Some of these results are doubtful; see the notes after them.", "structure": {"cell": {"a": 6.658, "b": 6.712, "c": 8.517, "beta": 107.42}, "sites": [["La", "2a", 0.2355, 0, 0.0554], ["In", "2a", 0.2801, 0.0933, 0.5676], ["Ge", "2a", 0.2111, 0.5316, 0.8064], ["S", "2a", 0.0244, 0.2744, 0.2364], ["S", "2a", 0.0147, 0.2599, 0.7778], ["S", "2a", 0.4046, 0.5675, 0.0688], ["S", "2a", 0.4103, 0.5181, 0.6423]], "relaxed_in": "r²SCAN+rVV10", "starting_structure": "a calculated one from the Open Quantum Materials Database"}, "values": {"stable_charges": null, "transition_levels": null, "formation_energy_with_fermi_level_at_valence_band_top_eV": null, "formation_energy_with_fermi_level_in_mid_gap_eV": null}, "ground_state": {"method": "r²SCAN+rVV10", "program": "our DFT code", "energy_above_hull_meV_per_atom": 126, "magnetic_order": "none"}, "notes_on_the_results": {"notes": ["The band edges are HSE06's, by our DFT code, 2.2 eV apart. Aligned by the mean electrostatic potential, HSE06's valence-band top lies 0.21 eV below r²SCAN+rVV10's, and its conduction-band bottom 0.23 eV above r²SCAN+rVV10's, whose gap is 1.73 eV with the supercell's settings. Unless it is said below, a deep level stays put while those edges move, so its depth changes by that edge's shift.", "The defect's levels aren't settled, since at a charge of +1 the whole cell rearranged. Started from the same rearrangement, the perfect supercell gains nothing that matters in PBEsol, so the rearrangement is the defect's own, and reaches too far for this cell.", "The study goes on without counting those runs of the defect, so none of the numbers below is settled. As the Fermi level rises through the gap, the defect's charge goes from 0 to −1, then −3. (0/−1) isn't settled: at a charge of 0, its hole might trap itself in so polar a crystal, and no distortion that would trap it was calculated. (−1/−3) lies 1.24 eV above the valence-band top and 0.94 eV below the conduction-band bottom. It takes more than one electron at once (negative U), and there the charge −2 lies 0.28 eV higher with its hole self-trapped (and its self-interaction taken out). It isn't known whether the defect can turn positive.", "At a charge of −3, its 7 nearest S (at first 2.93 to 3.10 Å away) move by up to 0.6 Å outwards and 0.3 Å inwards, and its 2 nearest Ge (at first 3.52 Å away) move by up to 0.2 Å outwards and 0.1 Å inwards. At a charge of −1, one In atom nearby moves 2.9 Å, and then has 4 S at 2.49 to 2.83 Å and 1 In at 2.89 Å.", "Formation energy, not settled: 0.42 eV with the Fermi level in mid-gap (1.47 eV or less at the valence-band top and −2.54 eV at the conduction-band bottom), under the conditions of growth that favour the defect most, with a chemical potential, counted from the element at 0 K, of −5.63 eV for La, in equilibrium with elemental Ge, solid In₂S₃ from the Materials Project, solid InGeS₃ from our own calculations and solid La₉InGe₃S₂₁ (structure by analogy). Where the energy is below zero, the defect would form until it had moved the Fermi level. These energies put the crystal 126 meV per atom above its competing phases of other formulas, so it is taken as level with them, which narrows the chemical potentials' range or fixes them.", "At a charge of −2 the defect can capture an electron from the conduction-band bottom, which frees 1.22 eV. Its luminescence isn't settled, since its levels aren't, so these numbers are only for information. The atoms then move, by 7.6 amu^½ Å in mass-weighted distance, and give 0.67 eV to phonons, so the emission peaks at 0.55 eV. Of that relaxation, 0.17 eV is the correction for the cell's size, mostly for the ions' polarisation beyond it. The motion and its forces are only those within the cell. By the forces that set off that motion, the phonons' mean energy is 23 meV, and so the Huang–Rhys factor is 29. That makes the band 0.29 eV wide at half its height in the cold, and 0.45 eV at 300 K. The two states' parabolas cross 0.11 eV up, which is the classical barrier to capture without light. Any error in HSE06's gap passes into these energies. This capture is at the level (−2/−3), 0.95 eV above the valence-band top and 1.22 eV below the conduction-band bottom. That isn't among the levels above, since the state at a charge of −2 misses being stable by 0.28 eV where it comes nearest. In that state the hole traps itself. 46% of its orbital is on one In, with 19% in all on two S nearby. The In's 5 bonds to S, of 2.92 to 3.18 Å, change by between −0.39 and +0.23 Å. The In moves 0.56 Å relative to those neighbours.", "At a charge of +1, 0 and −1 at least one starting structure didn't settle, or rearranged the whole cell, and is left out. At a charge of −1 or above, the vacancy's holes can bond the anions around it in many ways. So further starting structures brought those anions together, or moved one towards the empty site. The most promising new structures, if any, were also relaxed in r²SCAN+rVV10, and count where it finds them clearly lower. A still lower one isn't ruled out. Much of the conduction-band bottom lies on La, whose 4f levels r²SCAN+rVV10 misplaces, so the defect's levels are less sure than usual.", "These further numbers aren't settled. A state at a charge of 0 isn't counted, since this method can't put a further, loosely held hole on the same footing as the trapped first one. Another state at a charge of +1 isn't counted, since the whole cell rearranged. If they are counted, then by r²SCAN+rVV10's own states, at +1, 0, −1, −2 and −3, without the trapped one, the metastable (0/−1) lies 0.57 eV above the valence-band top, and (+1/−1) lies 0.67 eV above the valence-band top.", "The remaining notes are on the crystal's structure and ground state.", "The crystal's relaxation moved far from the starting structure."], "on_the_method": {"known_error": "This sort of defect wasn't checked systematically, but donors' levels deeper than 0.1 eV were 0.4 eV from measured ones on average, and anion vacancies' 0.6 eV; formation energies were 0.5 eV off for Schottky and Frenkel pairs, nearly all in halides, and a like calculation of neutral oxygen vacancies was 0.8 eV off."}}, "run_times": {"this_property": ["Our DFT code, r²SCAN single point (14 atoms, 24 k-points): 12 s on 4 vCPUs (AMD EPYC).", "Our DFT code, r²SCAN single point (14 atoms, 120 k-points): 12 s on 16 vCPUs (AMD EPYC).", "Our DFT code, r²SCAN single point with band energies, 2 runs (14 atoms, 24 k-points): 17 s (bands at 74 k-points) and 19 s (bands at 85 k-points) on 16 vCPUs (AMD EPYC).", "Our DFT code, r²SCAN single point with band energies (14 atoms, 60 k-points, bands at 4 k-points): 20 s on 4 vCPUs (AMD EPYC).", "Our DFT code, HSE06 single point with band energies (14 atoms, 24 k-points, bands at 4 k-points): 2.7 min on 16 vCPUs (AMD EPYC).", "Our DFT code, r²SCAN DFPT Γ-point phonons, permittivity and Born charges with their ground state (14 atoms, 48 k-points, further k-points of its own for the field's response): 83 s on 16 vCPUs (AMD EPYC).", "pydefect, finite-size charge corrections, 59 runs: 2 to 3 s each on 4 vCPUs (AMD EPYC), summing to 2.1 min.", "Its runs, timed or not, include those on the perfect crystal, and any on an element, but not those behind its hull of competing phases."]}}